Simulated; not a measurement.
{"formula": "HfNb2B4", "space_group": "Immm", "property": "relaxed structure and formation energy", "method": {"name": "r²SCAN", "program": "dft", "known_error": "On alloys and other crystals with few anions or none in our tests, it missed measured formation enthalpies by 0.05 eV per atom and volumes by 1.5% on average. Its competing phases and elements may have used any of our builds. Put on one zero, their energies agreed within 0.13 meV per atom in nine of ten, but about one magnetic run in fifty ended in another state."}, "notes": ["A learned potential took the relaxation's first steps, and DFT finished it. No distortion of lower symmetry was looked for, except any that an order of spins or orbitals brings, so the crystal may be unstable against one.", "The values with spin–orbit coupling rest on a further run, with no atom moved. All the others leave it out.", "The hull is built from a list of measured and predicted phases of these elements, in the same method. Most of those were relaxed by a learned potential and then loosely by DFT, which in a few left the potential's cell as it was.", "In our tests the cohesive energies of 22 transition metals missed by 0.4 eV per atom on average, and a compound carries its elements' errors in proportion.", "The states at the Fermi level are averaged over about 0.1 eV.", "A label such as B1 counts that element's sites, in the structure's order.", "The formation energy is relative to hcp Hf, bcc Nb and α-rhombohedral B.", "Our list of phases has no other structure of this formula, so none was compared."], "values": {"formation_energy_eV_per_atom": -0.932, "energy_above_hull_meV_per_atom": 12, "cohesive_energy_eV_per_atom": 7.22, "band_gap_eV": 0.0, "states_at_fermi_level_per_eV_per_atom": 0.14, "unenhanced_sommerfeld_coefficient_mJ_per_K2_per_mol_of_atoms": 0.33, "density_g_per_cm3": 8.99, "volume_Å3_per_atom": 10.75, "magnetic_order": "none", "formation_energy_with_spin_orbit_eV_per_atom": -0.933, "band_gap_with_spin_orbit_eV": 0.0, "states_at_fermi_level_with_spin_orbit_per_eV_per_atom": 0.13, "dimensions_of_bonding": 3, "is_polar": false, "nearest_neighbours_Å": {"B–B": 1.84, "Nb–B": 2.4, "Hf–B": 2.48}, "neighbours": {"Hf": "12 B (8 at 2.48 and 4 at 2.52 Å), 4 Nb at 3.07 Å and 4 Hf (2 at 3.16 and 2 at 3.36 Å)", "Nb": "7 B (2 at 2.40, 4 at 2.43 and 1 at 2.57 Å), 8 Nb (4 at 2.94, 2 at 3.16 and 2 at 3.36 Å) and 2 Hf at 3.07 Å", "B1": "3 B (1 at 1.84 and 2 at 1.85 Å), 2 Nb at 2.40 Å and 4 Hf at 2.48 Å", "B2": "2 B at 1.85 Å (117° apart), 5 Nb (4 at 2.43 and 1 at 2.57 Å) and 2 Hf at 2.52 Å"}, "lowest_mixture_of_other_formulas": [{"formula": "NbB", "space_group": "Cmcm", "share_of_atoms": 0.571, "formation_energy_eV_per_atom": -0.851, "structure_is_from": "the Materials Project"}, {"formula": "HfB2", "space_group": "P6/mmm", "share_of_atoms": 0.429, "formation_energy_eV_per_atom": -1.07, "structure_is_from": "the Materials Project"}], "energy_above_that_mixture_meV_per_atom": 12}, "structure": {"cell": {"a": 3.162, "b": 3.358, "c": 14.175}, "sites": [["Hf", "2a", 0, 0, 0], ["Nb", "4j", 0.5, 0, 0.1859], ["B", "4i", 0, 0, 0.4352], ["B", "4j", 0.5, 0, 0.367]], "relaxed_in": "r²SCAN", "before_relaxation": {"source": "a calculated one, made by putting other elements into a structure from the Materials Project or the Crystallography Open Database and relaxing it with the learned potential PET-OMat", "space_group": "Immm", "cell": {"a": 3.173, "b": 3.374, "c": 14.203}, "sites": [["Hf", "2a", 0, 0, 0], ["Nb", "4j", 0.5, 0, 0.1856], ["B", "4i", 0, 0, 0.4352], ["B", "4j", 0.5, 0, 0.3674]]}}, "notes_on_the_results": {"notes": ["The relaxed crystal is itself among the listed phases, one from Alexandria.", "No lower state came from starting with parallel spins.", "Its electrons could fill whole bands, but these overlap the next by at least 1.64 eV."]}, "run_times": {"relaxation_and_ground_state": ["r²SCAN single point, 5 runs (7 atoms): from 6 s (432 k-points, light settings) to 14 s (1,296 k-points) on 4 vCPUs (Intel Xeon), summing to 52 s.", "r²SCAN relaxation, 2 runs (7 atoms): 16 s (1,296 k-points, 4 steps) and 24 s (512 k-points, 6 steps) on 4 vCPUs (Intel Xeon).", "r²SCAN single point with band energies (7 atoms, 640 k-points, bands at 512 k-points): 33 s on 4 vCPUs (Intel Xeon Platinum 8259CL).", "r²SCAN single point with density of states (7 atoms, 243 k-points, 1,944-point k-mesh for the density of states): 8 s on 4 vCPUs (Intel Xeon Platinum 8488C).", "r²SCAN+SOC single point with density of states (7 atoms, 243 k-points, 1,944-point k-mesh for the density of states): 4 s on one H100 GPU.", "Together these used 8.9 vCPU-minutes and 4 s of an H100."]}}